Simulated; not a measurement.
{"formula": "CaAg2NiF6", "space_group": "Pmmn", "property": "refractive index and optical absorption", "method": {"name": "r²SCAN+U by independent particles, moved to HSE06's gap, without excitons, local fields, phonons or spin–orbit coupling", "program": "dft", "known_error": "We have no test on magnets, and in our tests on 54 other crystals with direct gaps over 1.2 eV, it missed the refractive index measured below the gap by 3% on average."}, "notes": ["In a magnet one shift for all transitions is crude, and those within an ion's own shell, which colour many such crystals, are missing.", "The onsets share the error of HSE06's gap. In our tests on 44 magnetic insulators of 3d metals, HSE06 missed the measured gap, mostly an edge of absorption, by 0.7 eV on average, and was usually too wide.", "The remaining notes are on the crystal's structure and ground state.", "In our tests on five chlorides and bromides, the gap in r²SCAN with a U was up to 1.5 eV too narrow. We have tested no fluoride, whose gap may be several eV too narrow.", "r²SCAN+U can choose the wrong magnetic order, or give one to a crystal that really has none."], "caution": "The crystal's structure or ground state is in some doubt; see the notes after the results.", "values": {"refractive_index_at_long_wavelengths": 1.59, "electronic_permittivity": 2.53, "refractive_index_at_589_nm": 1.61, "birefringence_at_long_wavelengths": 0.007, "birefringence_at_589_nm": 0.009, "abbe_number": 46, "onset_of_direct_absorption_at_1_per_μm_eV": 4.34, "onset_above_band_gap_eV": 0.77, "onset_of_direct_absorption_at_10_per_μm_eV": 6.01, "direct_absorption_at_589_nm_per_μm": 0, "efficiency_of_an_ideal_solar_cell_0.5_μm_thick_by_direct_absorption_percent": 0.0}, "structure": {"origin_choice": 2, "cell": {"a": 5.736, "b": 8.232, "c": 6.171}, "sites": [["Ag", "4e", 0.25, 0.0461, 0.178], ["Ca", "2a", 0.25, 0.25, 0.696], ["Ni", "2b", 0.25, 0.75, 0.7973], ["F", "4e", 0.25, 0.5096, 0.7922], ["F", "4f", 0.0138, 0.25, 0.4121], ["F", "4f", 0.5168, 0.25, 0.9609]], "relaxed_in": "r²SCAN+U (U = 2.4 eV on Ni)", "starting_structure": "a calculated one from the Alexandria database"}, "ground_state": {"method": "r²SCAN+U", "program": "dft", "energy_above_hull_meV_per_atom": 95, "magnetic_order": "ferromagnetic", "kind_of_order_is_decided_in_this_method": false}, "notes_on_the_results": {"notes": ["Every transition is moved up by 1.04 eV, which makes the least direct gap 3.59 eV, as in HSE06. That is also its band gap, to within 0.02 eV.", "The transition across r²SCAN+U's least direct gap, at Γ, is forbidden or nearly so: its Kane energy 2|p|²/m is under 0.01 eV. The first transition at that point whose mean Kane energy is 1 eV or more lies 2.19 eV higher.", "Direct absorption that is under 1 per μm, but can still matter in a thick piece, begins at the least direct gap of 3.59 eV.", "Some polarisation reaches 1 per μm at 4.26 eV, and at 4.54 eV all of them do, a spread of 0.28 eV. By axis, it is first reached at 4.26 eV along a, 4.28 eV along b and 4.54 eV along c.", "Up to 11 eV, the mean ε₂, smoothed by 0.1 eV, has peaks of 1.0 at 6.6 eV, 2.1 at 9.0 eV and 2.3 at 10.3 eV.", "The remaining notes are on the crystal's structure and ground state.", "The magnetic order is undecided, since the lowest states are too close to rank with confidence."]}, "run_times": {"this_property": ["HSE06 single point with band energies (20 atoms, 24 k-points, bands at 7 k-points, spin-polarised): 50 s on 16 vCPUs (AMD EPYC).", "r²SCAN+U single point with independent-particle optics (20 atoms, 144 k-points, 72-point k-mesh for the optics, 192 bands, k·p interpolation between the k-points, spin-polarised): 66 s on 16 vCPUs (AMD EPYC).", "r²SCAN+U single point with independent-particle optics (20 atoms, 144 k-points, 1 k-point for the optics, 53 empty bands, spin-polarised): 45 s on 16 vCPUs (AMD EPYC).", "Together these used 43 vCPU-minutes."]}}